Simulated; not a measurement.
{"material": "Pnma SrNbO₃(101) on Fm-3m Ir(100)", "family": "joints between two conductors", "design": {"substrate": "Ir", "film": "SrNbO3", "fit": 1}, "method": "One abrupt interface between two stoichiometric slabs in vacuum, at 0 K, with the film strained to the substrate. Indices are on the axes of each space group's standard setting. Each crystal was relaxed beforehand in r²SCAN+rVV10 in VASP. The learned potential PET-MAD ranked its faces and endings, and with D3 chose the arrangement, and but for magnetic metals and some other magnets set the film's thinning and inner displacements and each slab's far face, which DFT holds as they are. r²SCAN+rVV10 in our DFT code (PAW, 480 eV, dipole correction) relaxed up to 6 Å on each side of the interface, and the same atoms of each slab alone, for up to three pairs of endings. The values are those of the pair with the highest work of separation less the cost of its two cuts, which is the potential's less what the bare slabs gain in DFT.", "check_against_measurements": {"summary": "The works were compared with published values for 30 pairs. The 6 pairs of solid elements, whose values rest on estimated surface energies, were 0.27 J/m² off (root mean square), but the 24 of a metal on a carbide, nitride or boride, mostly measured as liquid drops and then raised by 28% (the median by which the solid metals' calculated surface energies exceed their liquids' measured surface tensions), were 1.3 J/m² too high on average, and their differences hardly beat predicting none (1.15 against 1.26 J/m²). The work functions of 41 faces, nearly all of elements, were 0.31 eV off, and 0.11 eV too low on average. Works between other compounds, and the distance, are unchecked. About a fifth of the library was added after this comparison: most of its magnets, ordered alloys and semimetals, every crystal of over 24 atoms, and those with Pr, Nd or a noble gas.", "properties": {"work of separation": {"bar": "missed, with an error in a change of 1.18 J/m², against a bar of 0.45 and 1.44 for predicting no change", "least_change_taken_as_resolved": "1.45 J/m²"}, "contact potential": {"bar": "missed, with an error in a change of 0.41 eV, against a bar of 0.30 and 0.82 for predicting no change", "least_change_taken_as_resolved": "0.45 eV"}}}, "warnings": ["SrNbO₃ is taken to have no magnetic order, and so has no spin here, whether or not r²SCAN would give it a moment.", "Nothing tests how far the two crystals would react in time, or whether this interface could be grown. Other faces, endings or oxygen contents can give very different values."], "substrate": {"formula": "Ir", "space_group": "Fm-3m", "lattice_lengths_A": [3.833, 3.833, 3.833], "face": "(100)", "cells_in_the_ending": 1, "outer_planes_before_relaxing": "Ir, Ir at 1.9 Å", "bare_work_function_eV": 5.71}, "film": {"formula": "SrNbO3", "space_group": "Pnma", "lattice_lengths_A": [5.676, 8.051, 5.684], "face": "(101)", "cells_in_the_ending": 1, "outer_planes_before_relaxing": "Nb₄O₄, O₄ at 0.4 Å, Sr₄O₄ at 2.2 Å", "on_the_relaxed_bare_face": "each element's outermost atom lies at a depth of 0.0 Å for O, 0.1 Å for Nb and 1.9 Å for Sr", "note": "The lattice lengths are the unstrained crystal's, and the bare levels the strained film's.", "bare_work_function_eV": 2.17}, "fit": "1 cell of SrNbO₃(101) on 9 of Ir(100), with [010] along [011], in 66.1 Å² and 123 atoms; the film is strained by +1.2% and +1.0% in the plane and −0.5% along its normal", "values": {"work_of_separation_J_per_m2": 3.33, "shortest_distance_across_A": 2.14, "contact_potential_eV": -3.55}, "standard_errors": {}, "definitions": {"work_of_separation_J_per_m2": "The energy to part the interface into two relaxed slabs, with the film still strained.", "shortest_distance_across_A": "The shortest distance between an atom of the substrate and one of the film.", "contact_potential_eV": "The film's work function less the substrate's, on the bare faces that join."}, "search": ["the learned potential PET-MAD, with D3's dispersion, relaxed 30 placings of 3 pairs of endings, and has a work of separation of 3.10 J/m² for this one", "SrNbO₃ ends, before relaxing and in one cell of its face, in Nb₄O₄, O₄ at 0.4 Å, Sr₄O₄ at 2.2 Å"], "other_endings": ["in the same DFT with SrNbO₃ ending in Sr₄O₄, Nb₄O₄ at 2.0 Å, O₄ at 2.2 Å, which ranks 0.97 J/m² behind: contact potential −3.71 eV and work of separation 2.35 J/m², with a bare work function of 2.01 eV for SrNbO₃ and Sr–Ir nearest across (its joined cell's furthest atom, of Sr, moved 0.69 Å)"], "bonding": "shortest distance across 2.14 Å (O–Ir, the film's atom first); contacts within 1.17 times their covalent radii and 0.7 Å of both atoms' shortest: O–Ir 1.5 per nm² at 2.14 Å, Nb–Ir 13.6 per nm² at 2.38–2.97 Å", "structure": {"cell_A": [[8.13, 0.0, 0.0], [0.0, 8.13, 0.0], [0.0, 0.0, 38.4]], "symbols": "Ir Ir Ir Ir Ir Ir Ir Ir Ir Ir Ir Ir Ir Ir Ir Ir Ir Ir Ir Ir Ir Ir Ir Ir Ir Ir Ir Ir Ir Ir Ir Ir Ir Ir Ir Ir Ir Ir Ir Ir Ir Ir Ir Ir Ir Ir Ir Ir Ir Ir Ir Ir Ir Ir Ir Ir Ir Ir Ir Ir Ir Ir Ir Sr Sr O O O O Sr Sr O O O O Nb Nb Nb Nb O O O O Sr Sr O O O O Sr Sr O O O O Nb Nb Nb Nb O O O O Sr Sr O O O O Sr Sr O O O O Nb Nb Nb Nb O O O O", "substrate_atoms": 63, "positions_from_the_learned_potential_A": [[0.01, 8.12, 7.28], [1.36, 1.35, 9.1], [0.0, 8.13, 11.03], [1.36, 1.36, 12.96], [0.0, 0.01, 14.89], [1.36, 1.36, 16.76], [0.04, 0.01, 18.64], [0.01, 2.7, 7.28], [1.36, 4.06, 9.1], [0.0, 2.71, 11.03], [1.36, 4.07, 12.96], [0.0, 2.71, 14.89], [1.36, 4.05, 16.81], [0.04, 2.66, 18.67], [0.01, 5.41, 7.28], [1.36, 6.77, 9.1], [0.0, 5.42, 11.03], [1.36, 6.78, 12.96], [0.0, 5.41, 14.89], [1.35, 6.77, 16.79], [0.05, 5.42, 18.67], [2.72, 8.12, 7.28], [4.07, 1.35, 9.1], [2.71, 8.13, 11.03], [4.07, 1.36, 12.96], [2.71, 0.01, 14.89], [4.08, 1.39, 16.84], [2.68, 0.01, 18.64], [2.72, 2.7, 7.28], [4.07, 4.06, 9.1], [2.71, 2.71, 11.03], [4.07, 4.07, 12.96], [2.71, 2.71, 14.89], [4.1, 4.06, 16.83], [2.67, 2.66, 18.67], [2.72, 5.41, 7.28], [4.07, 6.77, 9.1], [2.71, 5.42, 11.03], [4.07, 6.78, 12.96], [2.71, 5.41, 14.89], [4.07, 6.78, 16.76], [2.68, 5.41, 18.67], [5.43, 8.12, 7.28], [6.78, 1.35, 9.1], [5.42, 8.13, 11.03], [6.78, 1.36, 12.96], [5.42, 0.02, 14.88], [6.76, 1.39, 16.85], [5.42, 0.02, 18.66], [5.43, 2.7, 7.28], [6.78, 4.06, 9.1], [5.42, 2.71, 11.03], [6.78, 4.07, 12.96], [5.42, 2.71, 14.89], [6.74, 4.07, 16.83], [5.43, 2.73, 18.93], [5.43, 5.41, 7.28], [6.78, 6.77, 9.1], [5.42, 5.42, 11.03], [6.78, 6.78, 12.96], [5.42, 5.41, 14.86], [6.76, 6.77, 16.77], [5.41, 5.48, 18.65], [3.41, 3.05, 30.97], [3.41, 7.46, 30.96], [1.7, 1.24, 31.12], [1.04, 4.88, 31.11], [5.76, 4.88, 31.11], [5.11, 1.24, 31.12], [7.47, 6.82, 30.9], [7.47, 3.06, 30.94], [1.43, 7.12, 29.34], [5.38, 7.12, 29.35], [7.47, 0.98, 29.38], [3.41, 5.03, 29.35], [5.43, 5.09, 29.17], [5.46, 1.03, 29.17], [1.36, 1.03, 29.17], [1.39, 5.09, 29.17], [7.47, 5.18, 28.91], [3.41, 1.05, 28.91], [1.31, 3.06, 28.96], [5.5, 3.06, 28.95], [3.4, 7.17, 27.13], [3.4, 3.11, 27.15], [1.57, 5.28, 27.16], [1.18, 0.84, 27.17], [5.63, 0.83, 27.17], [5.25, 5.29, 27.16], [7.47, 3.0, 27.08], [7.47, 7.07, 27.04], [1.41, 3.06, 25.4], [5.4, 3.05, 25.52], [7.47, 5.06, 25.39], [3.4, 0.98, 25.37], [5.44, 1.05, 25.11], [5.43, 5.07, 25.11], [1.38, 5.09, 25.11], [1.37, 1.04, 25.1], [7.47, 1.08, 25.11], [3.41, 5.12, 25.11], [1.33, 7.13, 25.1], [5.48, 7.12, 25.03], [3.39, 3.07, 22.85], [3.34, 7.18, 23.01], [1.45, 1.14, 23.24], [1.28, 4.98, 23.26], [5.52, 4.72, 23.29], [5.36, 1.31, 23.27], [7.54, 7.15, 22.99], [7.49, 3.06, 22.83], [1.38, 7.1, 21.5], [5.44, 7.1, 21.68], [7.43, 1.0, 21.47], [3.45, 5.14, 21.54], [5.44, 5.21, 21.0], [5.44, 0.94, 20.95], [1.39, 1.09, 20.79], [1.39, 5.2, 20.91], [7.42, 5.14, 21.44], [3.43, 1.01, 21.42], [1.38, 3.1, 21.35], [5.43, 3.06, 21.02]], "relaxed_positions_A": [[0.01, 8.12, 7.28], [1.36, 1.35, 9.1], [0.0, 8.13, 11.03], [1.36, 1.36, 12.96], [-0.01, 0.01, 14.89], [1.36, 1.35, 16.79], [0.04, 0.02, 18.67], [0.01, 2.7, 7.28], [1.36, 4.06, 9.1], [0.0, 2.71, 11.03], [1.36, 4.07, 12.96], [-0.0, 2.71, 14.89], [1.35, 4.06, 16.81], [0.05, 2.67, 18.67], [0.01, 5.41, 7.28], [1.36, 6.77, 9.1], [0.0, 5.42, 11.03], [1.36, 6.78, 12.96], [-0.01, 5.41, 14.89], [1.35, 6.78, 16.81], [0.06, 5.43, 18.68], [2.72, 8.12, 7.28], [4.07, 1.35, 9.1], [2.71, 8.13, 11.03], [4.07, 1.36, 12.96], [2.72, 0.01, 14.89], [4.08, 1.38, 16.85], [2.67, 0.02, 18.66], [2.72, 2.7, 7.28], [4.07, 4.06, 9.1], [2.71, 2.71, 11.03], [4.07, 4.07, 12.96], [2.72, 2.71, 14.89], [4.07, 4.06, 16.84], [2.66, 2.67, 18.67], [2.72, 5.41, 7.28], [4.07, 6.77, 9.1], [2.71, 5.42, 11.03], [4.07, 6.78, 12.96], [2.72, 5.41, 14.89], [4.07, 6.78, 16.8], [2.66, 5.43, 18.67], [5.43, 8.12, 7.28], [6.78, 1.35, 9.1], [5.42, 8.13, 11.03], [6.78, 1.36, 12.96], [5.42, 0.01, 14.89], [6.77, 1.38, 16.85], [5.42, 0.01, 18.67], [5.43, 2.7, 7.28], [6.78, 4.06, 9.1], [5.42, 2.71, 11.03], [6.78, 4.07, 12.96], [5.42, 2.71, 14.89], [6.77, 4.06, 16.84], [5.42, 2.71, 18.88], [5.43, 5.41, 7.28], [6.78, 6.77, 9.1], [5.42, 5.42, 11.03], [6.78, 6.78, 12.96], [5.42, 5.42, 14.89], [6.78, 6.78, 16.8], [5.42, 5.44, 18.66], [3.4, 3.05, 31.08], [3.4, 7.46, 31.07], [1.69, 1.24, 31.23], [1.03, 4.88, 31.23], [5.75, 4.87, 31.22], [5.1, 1.24, 31.23], [7.46, 6.82, 31.01], [7.46, 3.06, 31.05], [1.42, 7.12, 29.46], [5.37, 7.12, 29.46], [7.46, 0.98, 29.5], [3.4, 5.03, 29.46], [5.41, 5.09, 29.28], [5.45, 1.03, 29.28], [1.35, 1.03, 29.28], [1.38, 5.09, 29.28], [7.46, 5.18, 29.02], [3.4, 1.05, 29.02], [1.3, 3.06, 29.07], [5.49, 3.06, 29.06], [3.39, 7.17, 27.24], [3.39, 3.11, 27.26], [1.56, 5.28, 27.28], [1.17, 0.84, 27.28], [5.62, 0.83, 27.28], [5.23, 5.29, 27.28], [7.46, 3.0, 27.19], [7.46, 7.07, 27.15], [1.4, 3.06, 25.54], [5.39, 3.05, 25.66], [7.46, 5.07, 25.52], [3.39, 0.99, 25.51], [5.43, 1.06, 25.19], [5.42, 5.07, 25.19], [1.37, 5.08, 25.19], [1.36, 1.05, 25.18], [7.46, 1.08, 25.23], [3.39, 5.12, 25.23], [1.32, 7.13, 25.21], [5.46, 7.12, 25.12], [3.4, 3.08, 22.9], [3.32, 7.18, 23.06], [1.44, 1.12, 23.34], [1.27, 4.97, 23.36], [5.5, 4.69, 23.4], [5.35, 1.36, 23.38], [7.55, 7.17, 23.06], [7.46, 3.06, 22.9], [1.37, 7.06, 21.54], [5.43, 7.13, 21.76], [7.41, 1.02, 21.53], [3.47, 5.14, 21.59], [5.43, 5.27, 21.03], [5.43, 0.94, 20.98], [1.38, 1.14, 20.84], [1.36, 5.19, 20.95], [7.39, 5.14, 21.53], [3.44, 1.02, 21.47], [1.37, 3.1, 21.45], [5.42, 3.05, 21.0]], "largest_force_eV_per_A": 0.067}, "run_times": ["structure search with the learned potential PET-MAD and D3 (123 atoms): 219 s on 16 vCPUs (Intel Xeon).", "r²SCAN+rVV10 relaxation of a slab in our DFT code, 3 runs (60 to 123 atoms): 196 to 1,575 s each on 16 vCPUs (AMD EPYC, Intel Xeon).", "r²SCAN+rVV10 single point of a slab in our DFT code, 3 runs (60 to 123 atoms): 114 to 2,303 s each on 16 vCPUs (AMD EPYC, Intel Xeon).", "r²SCAN+rVV10 relaxation of a slab in our DFT code, 2 runs (63 to 123 atoms): 60 to 248 s each on 16 vCPUs (AMD EPYC).", "r²SCAN+rVV10 single point of a slab in our DFT code, 2 runs (63 to 123 atoms): 153 to 289 s each on 16 vCPUs (AMD EPYC)."]}